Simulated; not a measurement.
{"material": "amorphous Zr₂Al₂O₇", "defect": "interstitial O", "method": "These results are calculated by density functional theory, in the hybrid HSE06 unless a key names another functional. The film is modelled by 6 periodic cells, with no surface, which were chosen from 8 for a low energy and a wide gap. First the learned potential PET-MAD-S 1.6 quenched them from the melt at about 60 K/ps, with springs to keep hot anions from pairing. r²SCAN then aged each by keeping whichever of over 100 local disturbances lowered it, and r²SCAN+rVV10 relaxed it to zero stress. Plain r²SCAN then relaxed its atoms once more. Each site is a random hollow of a cell. The film only relaxes about the defect, and isn't melted or annealed with it. The search can move the defect by a bond or more, and to another place at each charge. Our plane-wave PAW DFT code relaxed each charge at fixed volume and spin, first in r²SCAN (500 eV) from distorted starts and from the neighbouring charges' structures, and then in HSE06 (450 eV) from the best of those, at Γ. Spin–orbit coupling and zero-point motion are left out. Charged cells have Kumagai and Oba's correction, and vertical levels that of Gake et al., both in our own code, with the film's dielectric constants from perturbation theory in r²SCAN, at Γ in one to three of its cells.", "known_error": "In our tests, mostly on vacancies, H and main-group guests in oxides and nitrides, a site's thermodynamic level in HSE06 moved by 0.05 eV in VASP at the same structures (root mean square), by 0.2 in a cell four times as large, and by 0.2 with 60% more starts, which moved a mean of six sites by 0.1. Most hardly moved, and a few by 1 eV or more. Those starts moved HSE06's vertical levels by 0.4 eV, and formation energies in both HSE06 and r²SCAN by 0.2, apart from two sites in Si₃N₄. Where we compared them, HSE06's gaps of such cells lay from about 1.5 eV under measured ones (SiO₂ and AlN) to about 1 over (Nb₂O₅), so whether a level near an edge is in a real film's gap isn't settled.", "check_against_measurements": "In HSE06, eleven vertical levels in amorphous oxides were 0.9 eV from measured absorption, photoemission and detrapping energies (root mean square), which misses our bar of 0.6, though an absorption also has the attraction that these leave out. The error in a change was 1.2 eV, against 2.1 for predicting none. HSE06's thermodynamic levels in two silicate glasses failed against redox potentials in melts: under 80% of pairs were in order, and changes were worse than predicting none. A melt compensates each charge and these cells don't, and the errors follow the defect's charge, by about 1 eV for each unit.", "definitions": "A level is the Fermi level at which two relaxed charges are equal in energy, whatever barrier lies between them. A vertical level keeps the atoms of its first charge, and has no attraction between electron and hole. Each method's edges are its own highest filled and lowest empty levels of the same cell with nothing added. They can be tail states, and they and the film's own traps can lie on the miscoordinated atoms that a fast quench leaves. U is the level at which a charge gains an electron less that at which it loses one. It is given only at sites where every carrier is on or beside the defect, so its mean needn't be the difference of the mean levels. A carrier counts as spread if under about half of it lies in a sphere of 15 atoms' volume. So small a cell can't hold a shallow, hydrogen-like state. A state with no unpaired electron is spin-restricted. Each method has its own state of each charge, which is the lowest that it found, except that one with a spread carrier has to be 0.7 eV lower to count, and one with a carrier trapped elsewhere 0.5 eV. Charges that weren't tried can be lower, as the film itself can trap further carriers. A bond is any contact within 0.45 Å of the covalent radii's sum that no third atom bridges at over 80°. Formation energies have the Fermi level at the method's own valence edge, and exchange atoms with O₂ molecules. They leave out what the glass itself gained, where undoing the defect shows a gain. An atom's spin or share is that in its Voronoi cell.", "charges_tried": ["+1", "0", "−1", "−2"], "site": "6 of 6", "place_angstrom": [2.83, 7.36, 2.94], "the_host_cells_atoms_by_number_of_bonds_in_r2scan": {"Al": {"4": 12, "5": 7, "6": 1}, "O": {"2": 2, "3": 62, "4": 5, "5": 1}, "Zr": {"5": 2, "6": 11, "7": 6, "8": 1}}, "structure_before_relaxing_made_from_the_r2scan_host": {"lattice_angstrom": [[11.048, -0.117, -0.36], [-0.117, 11.041, 0.111], [-0.36, 0.111, 11.042]], "positions_angstrom": {"Al1": [9.02, 8.22, 4.74], "Al2": [2.65, 10.62, 2.35], "Al3": [5.67, 11.03, 6.75], "Al4": [3.94, 6.44, 6.28], "Al5": [9.62, 8.71, 8.34], "Al6": [8.91, 4.61, 0.63], "Al7": [7.13, 10.67, 3.68], "Al8": [0.46, 10.47, 6.82], "Al9": [2.37, 8.99, 0.42], "Al10": [9.7, 0.18, 9.19], "Al11": [9.42, 9.19, 0.56], "Al12": [5.94, 4.72, 7.82], "Al13": [8.61, 5.56, 3.72], "Al14": [2.95, 0.6, 6.79], "Al15": [5.96, 3.73, -0.02], "Al16": [3.17, 3.67, 6.39], "Al17": [4.29, 1.49, 4.34], "Al18": [1.43, 1.29, 10.84], "Al19": [8.94, 4.15, 6.28], "Al20": [6.25, 3.6, 3.49], "O21": [9.26, 1.82, 7.86], "O22": [4.35, 4.64, -0.03], "O23": [7.74, 8.59, 0.64], "O24": [0.22, 1.42, 3.34], "O25": [2.82, 5.28, 5.41], "O26": [0.23, 1.05, 9.61], "O27": [1.49, 5.88, 9.6], "O28": [1.78, 10.68, 0.77], "O29": [10.72, 8.59, 4.51], "O30": [8.55, 9.6, 3.78], "O31": [1.68, 7.55, 1.0], "O32": [3.62, 2.22, 7.44], "O33": [5.72, 3.59, 1.79], "O34": [7.41, 3.96, 7.15], "O35": [0.45, 3.9, 3.93], "O36": [10.13, 4.37, 7.55], "O37": [9.65, 5.37, 5.15], "O38": [1.59, 2.4, 1.07], "O39": [5.91, 9.32, 3.54], "O40": [2.02, 10.0, 6.14], "O41": [4.87, 10.57, 10.47], "O42": [3.09, 2.7, 4.82], "O43": [5.23, 8.0, 10.44], "O44": [5.68, 3.58, 9.15], "O45": [5.26, 7.21, 1.98], "O46": [4.41, 4.82, 7.06], "O47": [6.75, -0.06, 1.81], "O48": [1.39, 3.78, 6.79], "O49": [5.86, 2.08, 4.12], "O50": [8.96, 2.95, 1.48], "O51": [6.36, 1.15, 7.88], "O52": [6.65, 2.02, -0.24], "O53": [7.15, 5.06, 0.29], "O54": [8.7, 8.13, 6.46], "O55": [7.9, 3.97, 3.88], "O56": [1.0, 6.65, 3.8], "O57": [8.74, 3.92, 9.99], "O58": [5.43, 5.19, 3.74], "O59": [5.74, 6.82, 6.0], "O60": [4.36, 0.34, 5.65], "O61": [9.51, 10.76, 1.37], "O62": [3.49, 7.51, 7.73], "O63": [1.48, 9.86, 3.4], "O64": [1.16, 7.09, 6.46], "O65": [2.97, 2.02, 10.27], "O66": [9.52, 2.61, 5.52], "O67": [2.39, 8.85, 9.79], "O68": [6.97, 10.97, 5.52], "O69": [7.81, 7.06, 4.05], "O70": [10.34, 8.38, 1.8], "O71": [2.74, 4.47, 2.14], "O72": [0.64, 3.54, 9.71], "O73": [1.23, 1.02, 7.15], "O74": [7.97, 8.18, 8.98], "O75": [3.69, 7.66, 4.8], "O76": [0.21, 9.27, 8.04], "O77": [6.46, 6.23, 8.55], "O78": [0.48, 5.0, 0.7], "O79": [8.52, 1.05, 3.35], "O80": [5.72, 9.39, 7.47], "O81": [10.39, -0.08, 5.23], "O82": [10.4, 7.07, 8.55], "O83": [3.71, 9.41, 1.6], "O84": [3.69, 10.89, 8.27], "O85": [8.41, 0.96, 10.11], "O86": [9.07, 6.34, 10.84], "O87": [3.33, 1.05, 2.92], "O88": [9.8, 9.58, 10.03], "O89": [9.45, 5.4, 2.22], "O90": [9.04, 10.43, 7.76], "Zr91": [1.86, 2.72, 3.06], "Zr92": [5.63, 7.43, 3.99], "Zr93": [5.73, 9.27, 1.1], "Zr94": [1.75, 8.39, 4.85], "Zr95": [8.14, 1.14, 1.0], "Zr96": [4.26, 9.05, 9.01], "Zr97": [6.95, 7.81, 7.28], "Zr98": [9.71, 2.69, 3.41], "Zr99": [2.29, 4.18, 0.01], "Zr100": [0.23, 2.64, 8.04], "Zr101": [0.19, 6.7, 1.95], "Zr102": [4.57, 1.44, 9.24], "Zr103": [10.38, 5.26, 9.42], "Zr104": [4.54, 5.3, 1.92], "Zr105": [7.62, 2.53, 8.98], "Zr106": [0.82, 5.32, 5.46], "Zr107": [10.43, 10.3, 3.2], "Zr108": [8.82, 0.69, 6.12], "Zr109": [1.4, 7.54, 8.45], "Zr110": [7.1, 7.05, 10.41], "O111": [2.83, 7.36, 2.94]}}, "gap_in_hse06_ev": 5.43, "gap_in_r2scan_ev": 4.22, "levels": [{"charges": "+1/0", "above_valence_edge_in_hse06_ev": 1.08, "below_conduction_edge_in_hse06_ev": 4.35, "above_valence_edge_in_r2scan_ev": 0.27}, {"charges": "0/−1", "above_valence_edge_in_hse06_ev": 2.27, "below_conduction_edge_in_hse06_ev": 3.16, "above_valence_edge_in_r2scan_ev": 1.21}, {"charges": "−1/−2", "above_valence_edge_in_hse06_ev": 2.0, "below_conduction_edge_in_hse06_ev": 3.43, "above_valence_edge_in_r2scan_ev": 1.29}, {"charges": "0/−2", "above_valence_edge_in_hse06_ev": 2.14, "below_conduction_edge_in_hse06_ev": 3.3, "above_valence_edge_in_r2scan_ev": 1.25}], "vertical_levels": [{"from_charge": "+1", "to_charge": "0", "above_valence_edge_in_hse06_ev": 3.8, "below_conduction_edge_in_hse06_ev": 1.63}, {"from_charge": "−1", "to_charge": "−2", "above_valence_edge_in_hse06_ev": 3.71, "below_conduction_edge_in_hse06_ev": 1.73}, {"from_charge": "−2", "to_charge": "−1", "above_valence_edge_in_hse06_ev": 0.65, "below_conduction_edge_in_hse06_ev": 4.78}], "u_by_charge_in_hse06_ev": {"0": 1.19, "−1": -0.27}, "states_in_hse06": [{"charge": "+1", "unpaired_electrons": 1, "carriers": "on or beside the defect", "lowest_of_the_charges_tried_at_fermi_levels": "below 1.08 eV", "formation_energy_in_hse06_ev": -0.56, "formation_energy_in_r2scan_ev": 0.1, "correction_included_in_hse06_ev": 0.17, "bonds_of_the_added_O": "O at 1.31, Zr at 2.42, Zr at 2.77 Å", "O_atoms_that_moved_over_1.2_angstrom_and_may_have_moved_the_defect": 1, "new_bonds_between_anions": ["O27–O111 at 1.31 Å"], "atoms_with_most_spin": [{"atom": "O111", "spin": 0.59}, {"atom": "O27", "spin": 0.33, "from_the_added_atom_angstrom": 1.3, "bonds": "O at 1.31, Zr at 2.29, Zr at 2.37 Å"}], "other_minima": [{"uncorrected_energy_over_this_in_hse06_ev": 1.17, "unpaired_electrons": 3, "carriers": "some trapped elsewhere in the film"}], "unpaired_electrons_tried_in_either_method": [1, 3], "starts": {"HSE06": 2, "r²SCAN": 26}, "largest_force_ev_per_angstrom": 0.023, "relaxed_positions_of_atoms_that_moved_over_0.15_angstrom": {"O22": [4.42, 4.34, 0.01], "O26": [0.18, 1.2, 9.63], "O27": [2.17, 6.1, 9.85], "O31": [1.37, 7.82, 0.91], "O33": [5.89, 3.58, 1.85], "O55": [7.94, 3.98, 4.04], "O71": [2.85, 4.36, 2.19], "O72": [0.76, 3.83, 9.57], "O74": [8.07, 8.05, 8.97], "O78": [0.62, 5.13, 0.6], "O82": [10.65, 7.0, 8.66], "Zr103": [10.26, 5.17, 9.47], "Zr109": [1.44, 7.73, 8.3], "O111": [3.05, 6.42, -0.07]}}, {"charge": "0", "unpaired_electrons": 0, "carriers": "on or beside the defect", "lowest_of_the_charges_tried_at_fermi_levels": "above 1.08 eV and below 2.14 eV", "formation_energy_in_hse06_ev": 0.52, "formation_energy_in_r2scan_ev": 0.36, "bonds_of_the_added_O": "O at 1.45, Zr at 2.27, Zr at 2.40, Zr at 2.50 Å", "O_atoms_that_moved_over_1.2_angstrom_and_may_have_moved_the_defect": 1, "new_bonds_between_anions": ["O31–O111 at 1.45 Å"], "other_minima": [{"uncorrected_energy_over_this_in_hse06_ev": 0.35, "unpaired_electrons": 0}], "unpaired_electrons_tried_in_either_method": [0, 2], "starts": {"HSE06": 3, "r²SCAN": 26}, "largest_force_ev_per_angstrom": 0.03, "relaxed_positions_of_atoms_that_moved_over_0.15_angstrom": {"Al9": [2.45, 9.14, 0.33], "O27": [1.39, 6.0, 9.67], "O31": [1.6, 7.63, 0.78], "O65": [3.04, 1.76, 10.25], "O71": [2.78, 4.37, 2.26], "O72": [0.78, 3.61, 9.72], "O78": [0.26, 4.96, 0.74], "O84": [3.86, 10.87, 8.17], "Zr99": [2.19, 4.39, 0.15], "O111": [2.33, 6.49, 1.3]}}, {"charge": "−1", "unpaired_electrons": 1, "carriers": "on or beside the defect", "formation_energy_in_hse06_ev": 2.8, "formation_energy_in_r2scan_ev": 1.57, "correction_included_in_hse06_ev": 0.03, "bonds_of_the_added_O": "Zr at 2.18, Zr at 2.21, Zr at 2.33 Å", "O_atoms_that_moved_over_1.2_angstrom_and_may_have_moved_the_defect": 1, "atoms_with_most_spin": [{"atom": "O111", "spin": 0.69}, {"atom": "O71", "spin": 0.18, "from_the_added_atom_angstrom": 2.2, "bonds": "Zr at 2.05, Zr at 2.05, Zr at 2.23 Å"}, {"atom": "O31", "spin": 0.15, "from_the_added_atom_angstrom": 2.3, "bonds": "Al at 1.70, Zr at 1.97 Å"}], "unpaired_electrons_tried_in_either_method": [1], "starts": {"HSE06": 1, "r²SCAN": 26}, "largest_force_ev_per_angstrom": 0.02, "relaxed_positions_of_atoms_that_moved_over_0.15_angstrom": {"Al9": [2.29, 9.12, 0.3], "O31": [1.18, 7.88, 0.6], "O49": [5.79, 2.23, 4.17], "O65": [3.03, 1.79, 10.25], "O71": [2.89, 4.18, 2.31], "O72": [0.79, 3.6, 9.72], "O78": [0.27, 4.95, 0.73], "O84": [3.85, 10.89, 8.17], "Zr99": [2.21, 4.34, 0.19], "O111": [2.5, 6.14, 1.44]}}, {"charge": "−2", "unpaired_electrons": 0, "lowest_of_the_charges_tried_at_fermi_levels": "above 2.14 eV", "formation_energy_in_hse06_ev": 4.8, "formation_energy_in_r2scan_ev": 2.87, "correction_included_in_hse06_ev": 0.27, "bonds_of_the_added_O": "Zr at 2.03, Zr at 2.10, Zr at 2.30 Å", "O_atoms_that_moved_over_1.2_angstrom_and_may_have_moved_the_defect": 1, "unpaired_electrons_tried_in_either_method": [0], "starts": {"HSE06": 2, "r²SCAN": 13}, "largest_force_ev_per_angstrom": 0.024, "relaxed_positions_of_atoms_that_moved_over_0.15_angstrom": {"Al6": [9.08, 4.62, 0.59], "Al9": [2.25, 9.09, 0.29], "O24": [0.11, 1.32, 3.34], "O27": [1.39, 5.99, 9.64], "O31": [1.0, 7.97, 0.51], "O42": [2.96, 2.52, 4.95], "O49": [5.76, 2.3, 4.22], "O65": [3.01, 1.78, 10.28], "O70": [10.28, 8.37, 1.94], "O71": [3.01, 3.91, 2.34], "O72": [0.81, 3.61, 9.72], "O78": [0.25, 4.94, 0.73], "O79": [8.38, 1.1, 3.26], "O82": [10.35, 7.07, 8.41], "O83": [3.63, 9.3, 1.49], "O84": [3.83, 10.9, 8.19], "O89": [9.55, 5.51, 2.16], "Zr91": [1.84, 2.56, 3.12], "Zr99": [2.21, 4.31, 0.27], "Zr101": [0.39, 6.72, 1.86], "Zr104": [4.39, 5.4, 1.87], "O111": [2.54, 6.08, 1.37]}}]}